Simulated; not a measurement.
{"formula": "BaPd2GaAl2", "space_group": "Cmcm", "property": "optical response and colour of a metal", "method": {"name": "r²SCAN", "program": "dft", "known_error": "In our tests on 21 metals, its reflectance near 633 nm missed the measured one by 4 percentage points in the median, but by 19 to 28 in copper, TiN and AuAl₂, and in an earlier test by 38 in VN."}, "notes": ["The spectrum is that of independent particles, without local fields or spin–orbit coupling. The free electrons' damping isn't calculated, but taken as 0.1 eV. The transitions between bands are smeared by 0.1 eV, and their lifetimes, which would smooth peaks and dips, are left out.", "A reflectance is a flat surface's at normal incidence, and the colour is that of its mirror reflection in daylight. They and ε are means over polarisations. The film is free-standing and has that mean ε, and the sunlight is AM1.5G. The sphere is far smaller than the wavelength, and a value for a range is a mean over photon energy.", "The lowest plasmon is taken as the first energy at which ε₁ rises through zero with an ε₂ under 2, or under 5 if that zero is sharp. The strongest peak of energy loss can lie far higher. Over 8 eV ε₁ often grazes zero, so the plasmon can be many eV wide, and another zero could have counted. Its energy hasn't been tested against measurement."], "values": {"unscreened_plasma_energy_of_free_electrons_eV": 3.42, "least_unscreened_plasma_energy_over_polarisations_eV": 3.21, "polarisation_of_plasmon_and_onset": "along c", "lowest_plasmon_eV": 11.33, "interband_onset_eV": null, "reflectance_percent": {"450 nm": 51, "550 nm": 56, "633 nm": 55, "650 nm": 54}, "permittivity_at_633_nm": {"ε1": -2.0, "ε2": 19}, "interband_ε2": {"0.5 eV": 70, "0.75 eV": 44, "1 eV": 29, "1.25 eV": 23, "1.5 eV": 19, "2 eV": 19, "3 eV": 11, "5 eV": 6.1}, "plasmonic_quality_−ε1/ε2_at_633_nm": 0.1, "colour_CIELAB": {"L*": 79, "a*": -2, "b*": 4, "C*": 4}, "sunlight_absorbed_by_an_opaque_piece_percent": 43, "daylight_through_a_10_nm_film_percent": 27, "width_of_hyperbolic_range_eV": 0.0, "absorption_of_a_small_sphere_in_water_um2_per_um3": {"400 to 700 nm": 19, "700 to 1350 nm": 6.4}, "mean_interband_ε2_from_800_to_2500_nm": 34}, "structure": {"cell": {"a": 10.973, "b": 7.974, "c": 5.545}, "sites": [["Ba", "4c", 0, 0.1541, 0.25], ["Pd", "8e", 0.3031, 0, 0], ["Ga", "4c", 0, 0.5878, 0.25], ["Al", "8g", 0.2017, 0.7747, 0.25]], "relaxed_in": "r²SCAN", "starting_structure": "a calculated one from the Open Quantum Materials Database"}, "ground_state": {"method": "r²SCAN", "program": "dft", "energy_above_hull_meV_per_atom": 66, "magnetic_order": "none"}, "notes_on_the_results": {"notes": ["The free electrons' plasma energy is 3.42 eV (3.4 along a, 3.2 along b and 3.6 along c). The plasmon is given for light polarised along c, where the crystal conducts best. That polarisation's ε₁ first rises through zero at 1.30 eV, but with an ε₂ of 15 that is too damped to count as a plasmon. The lowest zero that is sharp, or has little loss, is the plasmon at 11.33 eV.", "For light polarised along c, the ε₂ of the transitions between bands is already over 1 at 0.3 eV, the lowest energy that is looked at, so no onset is given. A clear window, in which it stays under 1 just above the plasmon, is looked for only where the plasmon lies under 5 eV.", "At 633 nm, by axis, ε is −2.9 + 21i along a, −7.2 + 23i along b and 4.2 + 15i along c. Depending on the polarisation, it reflects 57% along a, 63% along b and 44% along c, a contrast of 18 points by the unrounded values.", "The absorption of a small sphere of it in water has no strong, clear peak between 0.5 and 5 eV, but rises to 77 μm² per μm³ by 5 eV. The sphere's plasmon needs ε₁ near −3.5 and a small ε₂.", "From 1.31 eV to 2.87 eV, ε₁ is negative for one polarisation and positive for another, and that is the widest of several such stretches. But to count as hyperbolic it has to be larger in size than ε₂ in both, and no such range is 0.05 eV wide. Within that stretch it comes nearest at 1.96 eV, where ε is −2.9 + 21i along a, −7.3 + 23i along b and 4.2 + 15i along c."]}, "run_times": {"this_property": ["r²SCAN single point with independent-particle optics (12 atoms, 240 k-points, 120-point k-mesh for the optics, 167 bands, k·p interpolation between the k-points): 1.7 min on 4 vCPUs (AMD EPYC)."]}}